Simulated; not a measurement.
{"formula": "BeZnGe2As4", "space_group": "I-4", "property": "electronic permittivity and Born charges", "method": {"name": "HSE06 perturbation theory, with the ions held, on the structure from r²SCAN", "program": "dft", "known_error": "In our tests of HSE06 on 19 crystals without moments, the electronic permittivity was typically 2% from the measured one, and at worst 35% too low."}, "notes": ["Those differ slightly, which adds to the error of any difference between the runs, and can by itself fail a check.", "The indices and the reflectance, at normal incidence, hold well below the gap and above the vibrations, and the polarisability is by Clausius and Mossotti's relation. A single permittivity is a mean over directions, and the single index and the reflectance follow from the mean electronic permittivity. The principal indices are listed lowest first, and the birefringence is their spread.", "Tensors have x along a and y in the plane of a and b, and a Born tensor is that of the atom at its site's listed position, with a row for each direction of the field. An element's sites are numbered in the structure's order.", "The structure's stability wasn't tested in HSE06."], "caution": "Some of these results are doubtful; see the notes after them.", "structure": {"cell": {"a": 5.53, "c": 11.049}, "sites": [["Be", "2a", 0, 0, 0], ["Zn", "2c", 0, 0.5, 0.25], ["Ge", "2b", 0, 0, 0.5], ["Ge", "2d", 0, 0.5, 0.75], ["As", "8g", 0.2363, 0.2369, 0.12]], "relaxed_in": "r²SCAN", "starting_structure": "a calculated one from the Open Quantum Materials Database"}, "values": {"electronic_permittivity": 11.2, "refractive_index": 3.35, "principal_refractive_indices": [3.341, 3.341, 3.374], "birefringence": 0.032, "reflectance_below_the_gap": 0.292, "electronic_polarisability_Å3_per_formula_unit": 31.2, "electronic_permittivity_tensor": [[11.2, 0, 0], [0, 11.2, 0], [0, 0, 11.4]], "born_charges_e": [{"site": "Be", "mean": 1.1, "tensor": [[1.17, 0.25, 0], [-0.25, 1.17, 0], [0, 0, 0.96]]}, {"site": "Zn", "mean": 1.61, "tensor": [[1.6, -0.24, 0], [0.24, 1.6, 0], [0, 0, 1.61]]}, {"site": "Ge1", "mean": 1.86, "tensor": [[1.86, -0.24, 0], [0.24, 1.86, 0], [0, 0, 1.87]]}, {"site": "Ge2", "mean": 1.74, "tensor": [[1.64, 0.48, 0], [-0.48, 1.64, 0], [0, 0, 1.93]]}, {"site": "As", "mean": -1.58, "tensor": [[-1.46, -0.13, -0.04], [0, -1.67, -0.29], [0.04, -0.44, -1.59]]}]}, "ground_state": {"method": "r²SCAN", "program": "dft", "energy_above_hull_meV_per_atom": 9, "magnetic_order": "none"}, "notes_on_the_results": {"notes": ["The field's k-mesh was a little too coarse. So HSE06's response is corrected by two thirds of the change that r²SCAN shows from that mesh to a converged one, since HSE06's electronic permittivity changed by about that share in our tests. Uncorrected, the mean electronic permittivity is 11.05.", "Where the gap without exact exchange is narrow or closed, as it is here, HSE06's electronic permittivity can be far off.", "The remaining notes are on the crystal's structure and ground state.", "At its size, the gap in r²SCAN is typically 20 to 40% too narrow, by our tests, and can be under half the real one."]}, "run_times": {"this_property": ["HSE06 single point (8 atoms, 4×4×4 k-mesh): 24 s on 16 vCPUs (AMD EPYC).", "HSE06 DFPT permittivity and Born charges with their ground state (8 atoms, 4×4×4 k-mesh): 8.1 min on 16 vCPUs (AMD EPYC).", "HSE06 DFPT permittivity and Born charges with their ground state (8 atoms, 245 k-points): 1.7 h on 32 vCPUs (AMD EPYC).", "r²SCAN DFPT permittivity and Born charges with their ground state (8 atoms, 4×4×4 k-mesh): 2.7 min on 4 vCPUs (AMD EPYC).", "r²SCAN DFPT permittivity and Born charges with their ground state (8 atoms, 245 k-points): 2.6 min on 16 vCPUs (AMD EPYC).", "r²SCAN DFPT permittivity and Born charges with their ground state (8 atoms, 128 k-points, 432-point k-mesh for the density and further k-points of its own for the field's response): 1.9 min on 16 vCPUs (AMD EPYC).", "Together these used 59 vCPU-hours."]}}